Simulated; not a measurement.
{"formula": "ZrSnTe4", "space_group": "Cmc2_1", "property": "relaxed structure and formation energy", "method": {"name": "r²SCAN+rVV10", "program": "dft", "known_error": "On layered crystals in our tests, it missed measured formation enthalpies by 0.08 eV per atom and volumes by 1.9% on average. Its competing phases and elements may have used any of our builds. Put on one zero, their energies agreed within 0.13 meV per atom in nine of ten, but about one magnetic run in fifty ended in another state."}, "notes": ["A learned potential took the relaxation's first steps, and DFT finished it. No distortion of lower symmetry was looked for, except any that an order of spins or orbitals brings, so the crystal may be unstable against one.", "The values with spin–orbit coupling rest on a further run, with no atom moved. All the others leave it out.", "The hull is built from a list of measured and predicted phases of these elements, in the same method. Most of those were relaxed by a learned potential and then loosely by DFT, which in a few left the potential's cell as it was.", "In our tests the cohesive energies of 22 transition metals missed by 0.4 eV per atom on average, and a compound carries its elements' errors in proportion.", "A label such as Te1 counts that element's sites, in the structure's order.", "The formation energy is relative to ω-Zr (lower in r²SCAN+rVV10 than its usual form), grey Sn and trigonal Te.", "Our list of phases has no other structure of this formula, so none was compared."], "caution": "Some of these results are doubtful; see the notes after them.", "values": {"formation_energy_eV_per_atom": -0.644, "energy_above_hull_meV_per_atom": 5, "cohesive_energy_eV_per_atom": 3.89, "band_gap_eV": 0.35, "gap_is_direct": false, "least_direct_gap_eV": 0.41, "density_g_per_cm3": 6.23, "volume_Å3_per_atom": 31.99, "magnetic_order": "none", "formation_energy_with_spin_orbit_eV_per_atom": -0.636, "band_gap_with_spin_orbit_eV": 0.25, "least_direct_gap_with_spin_orbit_eV": 0.33, "dimensions_of_bonding": 2, "is_polar": true, "nearest_neighbours_Å": {"Te–Te": 2.73, "Sn–Te": 2.83, "Zr–Te": 2.99}, "neighbours": {"Zr": "7 Te at 2.99 to 3.09 Å and 1 Sn at 3.00 Å", "Sn": "7 Te (3 at 2.83 to 2.88 and 4 at 3.53 to 3.60 Å) and 1 Zr at 3.00 Å", "Te1": "2 Sn at 2.83 Å and 1 Zr at 3.09 Å", "Te2": "3 Sn (1 at 2.88 and 2 at 3.60 Å) and 2 Zr at 3.00 Å", "Te3": "1 Te at 2.73 Å, 2 Zr at 3.02 Å and 2 Sn at 3.53 Å", "Te4": "1 Te at 2.73 Å and 2 Zr at 2.99 Å"}, "lowest_mixture_of_other_formulas": [{"formula": "ZrTe3", "space_group": "P2_1/m", "share_of_atoms": 0.667, "formation_energy_eV_per_atom": -0.831, "structure_is_from": "the Materials Project"}, {"formula": "SnTe", "space_group": "Fm-3m", "share_of_atoms": 0.333, "formation_energy_eV_per_atom": -0.283, "structure_is_from": "the Materials Project"}], "energy_above_that_mixture_meV_per_atom": 5}, "structure": {"cell": {"a": 4.075, "b": 16.439, "c": 11.46}, "sites": [["Zr", "4a", 0, 0.1497, 0], ["Sn", "4a", 0, 0.2754, 0.1899], ["Te", "4a", 0, 0.1099, 0.7364], ["Te", "4a", 0, 0.2256, 0.4306], ["Te", "4a", 0, 0.4, 0.6811], ["Te", "4a", 0, 0.4821, 0.4737]], "relaxed_in": "r²SCAN+rVV10", "before_relaxation": {"source": "a calculated one, made by putting other elements into a structure from the Materials Project or the Crystallography Open Database and relaxing it with the learned potential PET-OMat", "space_group": "Cmc2_1", "cell": {"a": 4.102, "b": 17.036, "c": 11.531}, "sites": [["Zr", "4a", 0, 0.1499, 0], ["Sn", "4a", 0, 0.275, 0.1914], ["Te", "4a", 0, 0.1122, 0.7407], ["Te", "4a", 0, 0.2285, 0.4332], ["Te", "4a", 0, 0.3972, 0.6813], ["Te", "4a", 0, 0.4766, 0.472]]}}, "notes_on_the_results": {"notes": ["With a gap as narrow as this crystal's, r²SCAN+rVV10 can put the wrong valley lowest, as it does in Ge.", "Through its 7 Te, Zr shares faces with 2 Zr and 1 Sn, and edges with 4 Sn. Through its 7 Te, Sn shares faces with 1 Zr and 2 Sn, edges with 4 Zr, and corners with 4 Sn.", "The strongest bonds, judged by their lengths, form layers, and the shortest contact between those is Te–Te at 3.87 Å.", "No moments survive from a start with parallel spins.", "The band gap is indirect, from the zone-boundary point k = (0, 1, 0) to the zone-boundary point k = (0, 0, 0.5). The least direct gap lies at the zone-boundary point k = (0, 1, 0). Here k is in the reciprocal axes of the conventional cell.", "Spin–orbit coupling changes the gap by at most a third, and on average narrows the direct gaps by under a third of the least one, so the bands are taken not to be inverted by it.", "In r²SCAN+rVV10, a gap as narrow as this crystal's is often half the real one, or less."]}, "run_times": {"relaxation_and_ground_state": ["r²SCAN+rVV10 single point, 3 runs (12 atoms): from 19 s (24 k-points, spin-polarised) to 35 s (160 k-points) on 4 vCPUs, summing to 73 s.", "r²SCAN+rVV10 relaxation (12 atoms, 81 k-points, 8 steps): 46 s on 4 vCPUs (AMD EPYC 9R45).", "r²SCAN+rVV10 relaxation (12 atoms, 120 k-points, 2 steps): 14 s on 16 vCPUs (Intel Xeon).", "r²SCAN+rVV10 single point with band energies, 2 runs (12 atoms, 81 k-points): 14 s (bands at 8 k-points) and 45 s (bands at 72 k-points) on 4 vCPUs (AMD EPYC).", "r²SCAN+rVV10+SOC single point with band energies (12 atoms, 48 k-points, bands at 9 k-points): 3.4 min on 4 vCPUs (Intel Xeon Platinum 8259CL).", "r²SCAN+rVV10+SOC single point with band energies (12 atoms, 48 k-points, with a search for the band edges over many further k-points): 25 s on 16 vCPUs (AMD EPYC).", "Together these used 36 vCPU-minutes."]}}